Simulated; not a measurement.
{"formula": "C4H10O", "space_group": "P1", "property": "electric field gradients and quadrupole couplings", "method": {"name": "r²SCAN+rVV10", "program": "dft", "known_error": "In our tests on 74 crystals, 83 quadrupole couplings of various elements lay typically 10% from the measured ones, and within 25% four times in five, though small ones can be far off."}, "notes": ["The gradients are for atoms at rest. Vzz is the tensor's principal value of largest size. A coupling is the size of eQVzz/h, for the isotope's tabulated quadrupole moment Q (Stone, IAEA, INDC(NDS)-0833, 2021). A site's number counts its element's sites in the structure's order.", "Our tests had no ²H. Where water or a CH₃, NH₃ or NH₄ group turns, a measured coupling is an average, and can be far smaller.", "The remaining notes are on the crystal's structure and ground state.", "In a crystal of molecules, the gap in r²SCAN+rVV10 was typically 35 to 45% narrower than by G₀W₀ in our tests."], "caution": "Some of these results are doubtful; see the notes after them.", "structure": {"cell": {"a": 5.001, "b": 5.438, "c": 8.696, "alpha": 79.42, "beta": 73.99, "gamma": 78.22}, "sites": [["C", "1a", 0, 0, 0], ["C", "1a", 0.0037, 0.8915, 0.5266], ["C", "1a", 0.2325, 0.2605, 0.3584], ["C", "1a", 0.2644, 0.0186, 0.4765], ["C", "1a", 0.4917, 0.3872, 0.3143], ["C", "1a", 0.4833, 0.4641, 0.7807], ["C", "1a", 0.7307, 0.1032, 0.9463], ["C", "1a", 0.7567, 0.3469, 0.8285], ["H", "1a", -0.0421, 0.842, 0.4213], ["H", "1a", 0.0308, 0.7189, 0.6114], ["H", "1a", 0.0631, 0.1502, 0.0443], ["H", "1a", 0.0456, 0.3927, 0.4097], ["H", "1a", 0.1714, 0.9422, 0.8969], ["H", "1a", 0.1975, 0.2144, 0.2487], ["H", "1a", 0.3116, 0.0617, 0.5836], ["H", "1a", 0.2999, 0.6552, 0.1739], ["H", "1a", 0.3155, 0.5118, 0.8869], ["H", "1a", 0.4478, 0.888, 0.4202], ["H", "1a", 0.4134, 0.3329, 0.7244], ["H", "1a", 0.5097, 0.4591, 0.4207], ["H", "1a", 0.5072, 0.637, 0.695], ["H", "1a", 0.558, 0.1415, 0.0523], ["H", "1a", 0.6809, 0.2477, 0.2784], ["H", "1a", 0.6768, 0.9598, 0.8912], ["H", "1a", 0.8199, 0.4827, 0.8849], ["H", "1a", 0.7979, 0.7271, 0.1384], ["H", "1a", 0.8187, 0.0181, 0.585], ["H", "1a", 0.9259, 0.3091, 0.7207], ["O", "1a", 0.4933, 0.588, 0.183], ["O", "1a", 0.9737, 0.7911, 0.1265]], "relaxed_in": "r²SCAN+rVV10", "starting_structure": "a measured one from the Crystallography Open Database"}, "values": {"sites": {"C1": {"Vzz_1e21_V_per_m2": 3.82, "asymmetry": 0.07}, "C2": {"Vzz_1e21_V_per_m2": 0.5, "asymmetry": 0.46}, "C3": {"Vzz_1e21_V_per_m2": -0.34, "asymmetry": 0.51}, "C4": {"Vzz_1e21_V_per_m2": -0.48, "asymmetry": 0.7}, "C5": {"Vzz_1e21_V_per_m2": 3.8, "asymmetry": 0.12}, "C6": {"Vzz_1e21_V_per_m2": 0.4, "asymmetry": 0.55}, "C7": {"Vzz_1e21_V_per_m2": -0.4, "asymmetry": 0.41}, "C8": {"Vzz_1e21_V_per_m2": -0.54, "asymmetry": 0.75}, "H1": {"Vzz_1e21_V_per_m2": 2.73, "asymmetry": 0.02, "isotope": "2H", "quadrupole_coupling_size_MHz": 0.188, "highest_NQR_line_MHz": 0.142}, "H2": {"Vzz_1e21_V_per_m2": 2.82, "asymmetry": 0.02, "isotope": "2H", "quadrupole_coupling_size_MHz": 0.195, "highest_NQR_line_MHz": 0.147}, "H3": {"Vzz_1e21_V_per_m2": 2.66, "asymmetry": 0.07, "isotope": "2H", "quadrupole_coupling_size_MHz": 0.184, "highest_NQR_line_MHz": 0.141}, "H4": {"Vzz_1e21_V_per_m2": 2.71, "asymmetry": 0.02, "isotope": "2H", "quadrupole_coupling_size_MHz": 0.187, "highest_NQR_line_MHz": 0.142}, "H5": {"Vzz_1e21_V_per_m2": 2.64, "asymmetry": 0.07, "isotope": "2H", "quadrupole_coupling_size_MHz": 0.182, "highest_NQR_line_MHz": 0.14}, "H6": {"Vzz_1e21_V_per_m2": 2.74, "asymmetry": 0.02, "isotope": "2H", "quadrupole_coupling_size_MHz": 0.189, "highest_NQR_line_MHz": 0.143}, "H7": {"Vzz_1e21_V_per_m2": 2.74, "asymmetry": 0.02, "isotope": "2H", "quadrupole_coupling_size_MHz": 0.189, "highest_NQR_line_MHz": 0.143}, "H8": {"Vzz_1e21_V_per_m2": 3.32, "asymmetry": 0.19, "isotope": "2H", "quadrupole_coupling_size_MHz": 0.23, "highest_NQR_line_MHz": 0.183}, "H9": {"Vzz_1e21_V_per_m2": 2.76, "asymmetry": 0.02, "isotope": "2H", "quadrupole_coupling_size_MHz": 0.191, "highest_NQR_line_MHz": 0.144}, "H10": {"Vzz_1e21_V_per_m2": 2.72, "asymmetry": 0.03, "isotope": "2H", "quadrupole_coupling_size_MHz": 0.188, "highest_NQR_line_MHz": 0.142}, "H11": {"Vzz_1e21_V_per_m2": 2.82, "asymmetry": 0.02, "isotope": "2H", "quadrupole_coupling_size_MHz": 0.195, "highest_NQR_line_MHz": 0.147}, "H12": {"Vzz_1e21_V_per_m2": 2.62, "asymmetry": 0.07, "isotope": "2H", "quadrupole_coupling_size_MHz": 0.181, "highest_NQR_line_MHz": 0.139}, "H13": {"Vzz_1e21_V_per_m2": 2.81, "asymmetry": 0.02, "isotope": "2H", "quadrupole_coupling_size_MHz": 0.194, "highest_NQR_line_MHz": 0.147}, "H14": {"Vzz_1e21_V_per_m2": 2.75, "asymmetry": 0.03, "isotope": "2H", "quadrupole_coupling_size_MHz": 0.19, "highest_NQR_line_MHz": 0.144}, "H15": {"Vzz_1e21_V_per_m2": 2.66, "asymmetry": 0.07, "isotope": "2H", "quadrupole_coupling_size_MHz": 0.184, "highest_NQR_line_MHz": 0.141}, "H16": {"Vzz_1e21_V_per_m2": 2.71, "asymmetry": 0.02, "isotope": "2H", "quadrupole_coupling_size_MHz": 0.187, "highest_NQR_line_MHz": 0.141}, "H17": {"Vzz_1e21_V_per_m2": 2.73, "asymmetry": 0.04, "isotope": "2H", "quadrupole_coupling_size_MHz": 0.189, "highest_NQR_line_MHz": 0.143}, "H18": {"Vzz_1e21_V_per_m2": 3.25, "asymmetry": 0.2, "isotope": "2H", "quadrupole_coupling_size_MHz": 0.225, "highest_NQR_line_MHz": 0.18}, "H19": {"Vzz_1e21_V_per_m2": 2.81, "asymmetry": 0.03, "isotope": "2H", "quadrupole_coupling_size_MHz": 0.194, "highest_NQR_line_MHz": 0.147}, "H20": {"Vzz_1e21_V_per_m2": 2.75, "asymmetry": 0.02, "isotope": "2H", "quadrupole_coupling_size_MHz": 0.19, "highest_NQR_line_MHz": 0.144}, "O1": {"Vzz_1e21_V_per_m2": -16.5, "asymmetry": 0.93, "Vzz_axis": "at 89° to the line to its nearest atom, an H", "isotope": "17O", "quadrupole_coupling_size_MHz": 10.2, "highest_NQR_line_MHz": 2.74}, "O2": {"Vzz_1e21_V_per_m2": -16.3, "asymmetry": 0.95, "Vzz_axis": "at 89° to the line to its nearest atom, an H", "isotope": "17O", "quadrupole_coupling_size_MHz": 10.1, "highest_NQR_line_MHz": 2.69}}}, "ground_state": {"method": "r²SCAN+rVV10", "program": "dft", "energy_above_hull_meV_per_atom": 75, "magnetic_order": "none"}, "notes_on_the_results": {"notes": ["By Löwdin's projections, O1's p orbital along the axis of Vzz holds 1.93 electrons, and the two across it 1.50 each on average; O2's p orbital along the axis of Vzz holds 1.93 electrons, and the two across it 1.50 each on average. These counts move charge from anions to cations, so they compare only between sites with like neighbours, and to about 0.03 electron. In our tests such counts followed large changes of a gradient, but not always those of about 10%.", "Where the asymmetry is near 1, Vzz's sign and axis say little.", "The remaining notes are on the crystal's structure and ground state.", "Its volume ends 8% smaller than in the measured structure from which it began. The calculation leaves out thermal and zero-point expansion.", "Another structure of this formula, in space group P-1, made of separate C₄H₁₀O molecules whose atoms are bonded differently, lies 18 meV per atom below the crystal."]}, "run_times": {"this_property": ["r²SCAN+rVV10 single point with electric field gradients (30 atoms, 192 k-points): 15 s on 16 vCPUs (AMD EPYC).", "r²SCAN+rVV10 single point (30 atoms, 192 k-points): 22 s on 16 vCPUs (AMD EPYC).", "Together these used 9.9 vCPU-minutes."]}}